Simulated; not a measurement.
{"formula": "CoTe2", "space_group": "Pnnm", "property": "plasma frequency and Fermi velocity", "method": {"name": "r²SCAN", "program": "The DFT code and BoltzTraP2 26.3.1", "known_error": "In our tests on 28 metals, its plasma frequencies missed the measured ones by 13% in the median and were mostly too high, most of all in the magnets Fe and FeSn, at 1.7 and 2.6 times the measured."}, "notes": ["BoltzTraP2 interpolated the bands from 1728 irreducible k-points. The sums over the Fermi surface are at 300 K, without spin–orbit coupling. The plasma frequency is Drude's, unscreened. All electrons are taken to have one mean free path λ, which isn't calculated. Correlations that make electrons heavier are left out.", "These are the figures of the magnetic order that is given, and can change much with that order.", "The remaining notes are on the crystal's structure and ground state.", "r²SCAN can give a metal moments that are too large, or that the real one lacks, and can choose the wrong order."], "structure": {"cell": {"a": 5.329, "b": 6.396, "c": 3.938}, "sites": [["Co", "2a", 0, 0, 0], ["Te", "4g", 0.2197, 0.3657, 0]], "relaxed_in": "r²SCAN", "starting_structure": "a measured one from the Crystallography Open Database"}, "values": {"plasma_frequency_eV": 3.13, "rms_fermi_velocity_1e5_m_per_s": 5.8, "resistivity_times_mean_free_path_1e-16_ohm_m2": 30.6, "lowest_plasma_frequency_eV": 2.84, "highest_plasma_frequency_eV": 3.39, "resistivity_times_mean_free_path_along_best_axis_1e-16_ohm_m2": 26.1, "resistivity_times_mean_free_path_along_worst_axis_1e-16_ohm_m2": 36.6, "spin_polarisation_of_current_percent": 100}, "ground_state": {"method": "r²SCAN", "program": "dft", "energy_above_hull_meV_per_atom": 0, "magnetic_order": "ferromagnetic"}, "notes_on_the_results": {"notes": ["The plasma frequency is 3.39 eV along b, 3.15 along c and 2.84 along a, with a root mean square of 3.13.", "The resistivity times λ is 26.1 × 10⁻¹⁶ Ω m² along b, 30.8 along c and 36.6 along a, with a harmonic mean of 30.6.", "The mean plasma frequency is 3.13 eV for the majority spin and 0.00 eV for the minority spin, which add in squares. In these sums the two spins have 0.25 and 0.00 states per eV and atom. With one relaxation time, the current's spin polarisation is 100%, in favour of the majority spin."]}, "run_times": {"this_property": ["r²SCAN single point with band energies, 8 runs (6 atoms, 672 k-points, spin-polarised): from 17 s (bands at 105 k-points) to 87 s (bands at 864 k-points) on 16 vCPUs, summing to 6.3 min.", "BoltzTraP2, band interpolation and Boltzmann transport, 4 runs (6 atoms): from 7 s (7 bands, 105 irreducible k-points) to 21 s (8 bands, 1,728 irreducible k-points) on 4 vCPUs (AMD EPYC), summing to 46 s.", "Together these used 1.7 vCPU-hours."]}}